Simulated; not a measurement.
{"formula": "Ag2GaAlTe4", "space_group": "I-4", "property": "point defect", "of": {"defect": "Ga vacancy"}, "method": {"name": "HSE06 supercell at one k-point, with the atoms held where r²SCAN+rVV10 left them after a search in PBEsol, and corrected for its size", "program": "VASP 6.6.1, with our DFT code for the band gap and the permittivities, and pydefect 0.10.1 for the correction", "known_error": "This sort of defect wasn't checked systematically, but donors' levels deeper than 0.1 eV were 0.3 eV from measured ones on average, and anion vacancies' 0.5 eV."}, "notes": ["Charges from +3 to −3 were calculated, in a supercell of 48 atoms whose images lie 11.7 Å apart. There, at one mean-value k-point, away from Γ, VASP relaxed 37 defect structures with PBEsol, and then, with r²SCAN+rVV10, the best at each charge that the defect held. A relaxation stops, often at its first step in the second functional, once it is predicted to gain under 4 meV more in the first or 8 meV in the second, and that gain is counted. One that runs out of steps may have up to 50 meV left. The size correction (after Kumagai and Oba) uses a static permittivity of 10.6 to 10.8 by axis.", "At a charge of −1 or above, the vacancy's holes can bond the anions around it in many ways. So further starting structures brought those anions together, or moved one towards the empty site. The most promising new structures, if any, were also relaxed in r²SCAN+rVV10, and count where it finds them clearly lower. A still lower one isn't ruled out.", "The remaining notes are on the crystal's structure and ground state.", "r²SCAN+rVV10 puts Cu's and Ag's filled d levels too high, so such a compound's gap is typically 0.6 to 1.1 eV too narrow, and can close.", "With spin–orbit coupling a gap in r²SCAN+rVV10 is usually too narrow, so it needn't be nearer the real one than the gap without."], "caution": "Some of these results are doubtful; see the notes after them.", "values": {"host_band_gap_eV": 1.64, "stable_charges": null, "transition_levels": [{"charges": "0/-2", "above_valence_band_eV": null, "below_conduction_band_eV": null}, {"charges": "-2/-3", "above_valence_band_eV": 1.03, "below_conduction_band_eV": 0.61}]}, "structure": {"cell": {"a": 6.339, "c": 12.021}, "sites": [["Ag", "2a", 0, 0, 0], ["Ag", "2c", 0, 0.5, 0.25], ["Ga", "2b", 0, 0, 0.5], ["Al", "2d", 0, 0.5, 0.75], ["Te", "8g", 0.2305, 0.25, 0.6254]], "relaxed_in": "r²SCAN+rVV10", "starting_structure": "a calculated one from the Open Quantum Materials Database"}, "ground_state": {"method": "r²SCAN+rVV10", "program": "our DFT code", "energy_above_hull_meV_per_atom": 1, "magnetic_order": "none"}, "notes_on_the_results": {"notes": ["VASP then ran HSE06 on seven of the defect's structures and on the perfect cell, with the atoms held. Those are the states that were stable in r²SCAN or might become so, and the hybrid hasn't tested any other charge. The valence-band top is the perfect cell's highest level, moved by r²SCAN's step from its k-point to the true top, and the gap of 1.6 eV is HSE06's by our DFT code. These values leave out spin–orbit coupling, which narrows the ground state's gap by 0.17 eV.", "At a charge of −1 it was run only without spin, between two states that have spin. So a lower state there may have been missed, and the level that skips it isn't settled.", "As the Fermi level rises through the gap, the defect's charge seems to go from 0 to −2, then −3. (0/−2) isn't settled, and came out 0.57 eV above the valence-band top and 1.08 eV below the conduction-band bottom. It takes more than one electron at once, but there the charge −1 lies 0.08 eV higher, so near that a negative U isn't shown. (−2/−3) lies 1.03 eV above the valence-band top and 0.61 eV below the conduction-band bottom. No positive state was found to be stable in the gap (though the crossing (+1/0) lies only 0.11 eV inside the valence band).", "Counting from the valence-band top, the study from r²SCAN+rVV10's energies, in the same gap, has (0/−1) at 0.30 eV; (−1/−2) at 0.67 eV; (−2/−3) at 1.13 eV. Not all of that study's levels are settled.", "At a charge of −3, its 4 nearest Te (at first 2.63 Å away) move about 0.2 Å inwards. At a charge of −2, with one unpaired electron and 49% of the atoms' spin on two Te, its 4 nearest Te (at first 2.63 Å away) move about 0.2 Å inwards. At a charge of 0, with one unpaired electron and 56% of the atoms' spin on two Te, its 4 nearest Te (at first 2.63 Å away) move by 0.1 to 0.7 Å inwards, and two Te have formed a bond of 2.92 Å.", "The study in r²SCAN has these doubts, which the hybrid hasn't tested. With the Fermi level at the conduction-band bottom, Ag on Ga's site and a distant vacancy of Ag together cost 0.9 eV less, so there this vacancy may turn into such a pair."]}, "run_times": {"this_property": ["Our DFT code, r²SCAN single point, 2 runs (8 atoms): 11 s (36 k-points) and 14 s (144 k-points) on 4 vCPUs.", "Our DFT code, r²SCAN single point with band energies, 3 runs (8 atoms): from 9 s (75 k-points, bands at 4 k-points) to 19 s (36 k-points, bands at 62 k-points) on 4 vCPUs (AMD EPYC), summing to 39 s.", "Our DFT code, HSE06 single point with band energies (8 atoms, 75 k-points, bands at 4 k-points): 2.1 min on 16 vCPUs (AMD EPYC).", "Our DFT code, r²SCAN DFPT Γ-point phonons, permittivity and Born charges with their ground state (8 atoms, 5×5×5 k-mesh, 7×7×7 k-mesh for the density and further k-points of its own for the field's response): 86 s on 16 vCPUs (AMD EPYC).", "pydefect, finite-size charge corrections, 51 runs: 2 to 5 s each on 4 vCPUs, summing to 1.9 min.", "Its runs, timed or not, include those on the perfect crystal, and the semilocal search for the defect's structures."]}}